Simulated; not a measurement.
{"formula": "Rb2Sn3Cl8", "space_group": "C2/m", "property": "spin–orbit splittings at the band edges", "method": {"name": "r²SCAN with spin–orbit coupling", "program": "dft", "known_error": "In our tests on 11 semiconductors with no atom heavier than tellurium, r²SCAN's split-off energies were typically 5% under the measured ones (in Carrier and Wei, arXiv:cond-mat/0403409), while its gaps are usually too narrow, and its spin splittings have had only one test against measurement (Sakano et al., arXiv:1205.3005)."}, "notes": ["The bands, and so the gap, were made self-consistent with spin–orbit coupling, with no atom moved.", "The crystal has an inversion, which with time reversal keeps every level twofold, so no band's spins are split.", "Coordinates of k are in the reciprocal axes of the conventional cell.", "The remaining notes are on the crystal's structure and ground state.", "The gap of a halide in r²SCAN+rVV10 is typically 25 to 35% too narrow, by our tests."], "caution": "The crystal's structure or ground state is in some doubt; see the notes after the results.", "structure": {"cell": {"a": 15.581, "b": 7.58, "c": 7.582, "beta": 108.7}, "sites": [["Rb", "4i", 0.2663, 0, 0.8029], ["Sn", "2a", 0, 0, 0], ["Sn", "4h", 0, 0.2346, 0.5], ["Cl", "4i", 0.1331, 0, 0.3603], ["Cl", "4i", 0.399, 0, 0.551], ["Cl", "8j", 0.105, 0.2489, 0.8744]], "relaxed_in": "r²SCAN+rVV10", "starting_structure": "a calculated one from the Alexandria database"}, "values": {"r²SCAN_gap_without_the_coupling_eV": 3.09, "r²SCAN_gap_with_the_coupling_eV": 3.05, "valence_top_at": "near k = (0.13, 0.46, −0.5)", "conduction_bottom_at": "zone-boundary point k = (1, 0, 0)", "valence_spin_splitting_meV": 0, "valence_spin_splitting_coefficient_α_eV_Å": 0, "conduction_spin_splitting_meV": 0, "conduction_spin_splitting_coefficient_α_eV_Å": 0}, "ground_state": {"method": "r²SCAN+rVV10", "program": "dft", "energy_above_hull_meV_per_atom": 82, "magnetic_order": "none"}, "notes_on_the_results": {"notes": ["Without the coupling, neither edge is a threefold level that lies clear of the other bands, so no split-off energy is given.", "The remaining notes are on the crystal's structure and ground state.", "The crystal's relaxation moved far from the starting structure."]}, "run_times": {"this_property": ["r²SCAN single point, 2 runs (13 atoms): 9 s (3×3×3 k-mesh) and 14 s (96 k-points) on 4 vCPUs (AMD EPYC).", "r²SCAN single point with band energies, 2 runs (13 atoms, 3×3×3 k-mesh): 10 s (bands at 79 k-points) and 15 s (bands at 71 k-points) on 16 vCPUs (Intel Xeon).", "r²SCAN single point with band energies (13 atoms, 3×3×3 k-mesh, bands at 25 k-points): 26 s on 4 vCPUs (Intel Xeon).", "r²SCAN+SOC single point with band energies (13 atoms, 3×3×3 k-mesh, with a search for the band edges over many further k-points): 16 s on 16 vCPUs (Intel Xeon).", "Together these used 14 vCPU-minutes."]}}